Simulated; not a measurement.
{"formula": "Y3MgAl2", "space_group": "P-3m1", "property": "optical response and colour of a metal", "method": {"name": "r²SCAN", "program": "dft", "known_error": "In our tests on 21 metals, its reflectance near 633 nm missed the measured one by 4 percentage points in the median, but by 19 to 28 in copper, TiN and AuAl₂, and in an earlier test by 38 in VN."}, "notes": ["The spectrum is that of independent particles, without local fields or spin–orbit coupling. The free electrons' damping isn't calculated, but taken as 0.1 eV. The transitions between bands are smeared by 0.1 eV, and their lifetimes, which would smooth peaks and dips, are left out.", "A reflectance is a flat surface's at normal incidence, and the colour is that of its mirror reflection in daylight. They and ε are means over polarisations. The film is free-standing and has that mean ε, and the sunlight is AM1.5G. The sphere is far smaller than the wavelength, and a value for a range is a mean over photon energy.", "The lowest plasmon is taken as the first energy at which ε₁ rises through zero with an ε₂ under 2, or under 5 if that zero is sharp. The strongest peak of energy loss can lie far higher. Over 8 eV ε₁ often grazes zero, so the plasmon can be many eV wide, and another zero could have counted. Its energy hasn't been tested against measurement."], "values": {"unscreened_plasma_energy_of_free_electrons_eV": 2.69, "least_unscreened_plasma_energy_over_polarisations_eV": 2.59, "polarisation_of_plasmon_and_onset": "none, as they are those of the mean ε", "lowest_plasmon_eV": 12.87, "interband_onset_eV": null, "reflectance_percent": {"450 nm": 58, "550 nm": 58, "633 nm": 58, "650 nm": 58}, "permittivity_at_633_nm": {"ε1": 1.4, "ε2": 28}, "interband_ε2": {"0.5 eV": 20, "0.75 eV": 12, "1 eV": 12, "1.25 eV": 25, "1.5 eV": 30, "2 eV": 28, "3 eV": 14, "5 eV": 4.1}, "colour_CIELAB": {"L*": 81, "a*": 1, "b*": 0, "C*": 1}, "sunlight_absorbed_by_an_opaque_piece_percent": 45, "daylight_through_a_10_nm_film_percent": 18, "width_of_hyperbolic_range_eV": 0.0, "absorption_of_a_small_sphere_in_water_um2_per_um3": {"400 to 700 nm": 13, "700 to 1350 nm": 3.3}, "mean_interband_ε2_from_800_to_2500_nm": 19}, "structure": {"cell": {"a": 5.17, "c": 12.679}, "sites": [["Y", "2c", 0, 0, 0.244], ["Y", "2d", "1/3", "2/3", 0.0777], ["Y", "2d", "1/3", "2/3", 0.5826], ["Mg", "2d", "1/3", "2/3", 0.3304], ["Al", "1a", 0, 0, 0], ["Al", "1b", 0, 0, 0.5], ["Al", "2d", "1/3", "2/3", 0.8259]], "relaxed_in": "r²SCAN", "starting_structure": "a calculated one from the Alexandria database"}, "ground_state": {"method": "r²SCAN", "program": "dft", "energy_above_hull_meV_per_atom": 9, "magnetic_order": "none"}, "notes_on_the_results": {"notes": ["The free electrons' plasma energy is 2.69 eV (2.6 across c and 2.9 along c). The mean ε₁ first rises through zero at 0.68 eV, but with an ε₂ of 17 that is too damped to count as a plasmon. The lowest zero that is sharp, or has little loss, is the plasmon at 12.87 eV.", "Up to 8 eV, the mean ε₂ of the transitions between bands has local peaks of 31 at 1.6 eV and 6.2 at 6.4 eV. It is already over 1 at 0.3 eV, the lowest energy that is looked at, so no onset is given. A clear window, in which it stays under 1 just above the plasmon, is looked for only where the plasmon lies under 5 eV.", "Between 0.5 and 5 eV, a small sphere of it in water absorbs with its most prominent peak at 4.80 eV, where its cross-section for each volume is 121 μm² per μm³ and ε is −3.0 + 4.1i for the polarisation that absorbs most. The sphere's plasmon needs ε₁ near −3.5 and a small ε₂."]}, "run_times": {"this_property": ["r²SCAN single point with independent-particle optics (12 atoms, 243 k-points, 163 bands, k·p interpolation between the k-points): 2.2 min on 4 vCPUs (AMD EPYC)."]}}